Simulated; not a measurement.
{"formula": "Na2Ca2(CO3)3", "space_group": "Amm2", "property": "effective masses", "method": {"name": "r²SCAN without spin–orbit coupling or phonons, as the bare bands' conductivity masses, averaged over each edge's carriers at 300 K", "program": "The DFT code and BoltzTraP2 26.3.1", "known_error": "In our tests against HSE06 with spin–orbit coupling, r²SCAN's mean masses were 8% off for the electrons of 12 semiconductors and 13% off for the holes of nine, which were mostly too light."}, "notes": ["A carrier's mass is the harmonic mean over directions.", "The distance to the next band is the least at one k-point, among the states within 0.1 eV of the edge.", "The remaining notes are on the crystal's structure and ground state.", "The gap in r²SCAN is typically 20 to 30% too narrow, by our tests."], "values": {"electron_mass_mₑ": 0.77, "electron_masses_by_direction_mₑ": {"along b": 0.74, "along c": 0.75, "along a": 0.81}, "electron_density_of_states_mass_mₑ": 0.75, "effective_density_of_conduction_states_at_300_K_per_cm3": 1.6e+19, "conduction_bottom_at": "Γ", "distance_to_the_next_conduction_band_eV": 0.55, "hole_mass_mₑ": 3.0, "hole_masses_by_direction_mₑ": {"along a": 1.5, "along c": 5.0, "along b": 7.0}, "hole_density_of_states_mass_mₑ": 3.5, "effective_density_of_valence_states_at_300_K_per_cm3": 1.6e+20, "valence_top_at": "Γ", "distance_to_the_next_valence_band_eV": 0.19}, "structure": {"cell": {"a": 4.945, "b": 11.005, "c": 7.072}, "sites": [["Na", "2a", 0, 0, 0], ["Na", "2b", 0.5, 0, 0.3114], ["Ca", "4d", 0, 0.2162, 0.3846], ["C", "2a", 0, 0, 0.6123], ["C", "4e", 0.5, 0.2051, 0.0576], ["O", "2a", 0, 0, 0.4273], ["O", "4d", 0, 0.1018, 0.6992], ["O", "4e", 0.5, 0.1957, 0.4636], ["O", "8f", 0.2735, 0.1547, 0.1023]], "relaxed_in": "r²SCAN", "starting_structure": "a measured one from the Crystallography Open Database"}, "ground_state": {"method": "r²SCAN", "program": "dft", "energy_above_hull_meV_per_atom": 0, "magnetic_order": "none"}, "run_times": {"this_property": ["r²SCAN single point with band energies (16 atoms, 48 k-points, bands at 58 k-points): 22 s on 4 vCPUs (AMD EPYC).", "r²SCAN single point with band energies, 4 runs (16 atoms, 48 k-points): from 13 s (bands at 146 k-points) to 17 s (bands at 320 k-points) on 16 vCPUs (AMD EPYC), summing to 57 s.", "BoltzTraP2, band interpolation and Boltzmann transport (16 atoms, 3 bands, 308 irreducible k-points): 5 s on 4 vCPUs (AMD EPYC).", "Together these used 17 vCPU-minutes."]}}